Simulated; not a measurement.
{"formula": "YRu2Ge2", "space_group": "I4/mmm", "property": "surface energy and work function", "of": {"face": "(1 0 3)", "termination": "Ru, with Ge at 0.37 Å beneath it as cut"}, "method": {"name": "r²SCAN on a slab", "program": "dft", "known_error": "In our r²SCAN tests, work functions were 0.2 eV too low on average and up to 0.7 (37 faces of 16 crystals), and five elements' mean surface energies within 21% of measurement; compounds' are untested."}, "notes": ["The surface stress is rough: in our test on one face of a metal, it went from 0.8 to 1.9 N/m with the mesh and the thickness.", "The slab is bare and stoichiometric. A learned potential (PET-OMat) chose its cut and starting positions, from which r²SCAN relaxed it. A reconstruction may have been missed, and no other thickness was tried."], "values": {"surface_energy_J_per_m2": 1.53, "work_function_eV": 4.25, "tensile_surface_stress_averaged_over_directions_N_per_m": 0.9, "outer_atoms_move_out_from_slab_middle_A": {"Ru": -0.14}}, "structure": {"cell": {"a": 4.242, "c": 9.803}, "sites": [["Y", "2a", 0, 0, 0], ["Ru", "4d", 0, 0.5, 0.25], ["Ge", "4e", 0, 0, 0.3687]], "relaxed_in": "r²SCAN", "starting_structure": "a measured one from the Crystallography Open Database", "slab": {"atoms": 30, "thickness_A": 15.5, "surface_cell": {"a": 4.24, "b": 8.31, "gamma": 104.8}}}, "ground_state": {"method": "r²SCAN", "program": "dft", "energy_above_hull_meV_per_atom": 0, "magnetic_order": "none"}, "notes_on_the_results": {"notes": ["The cut breaks 17.6 Y–Ru (3.24 Å), 11.7 Y–Ge (3.26 Å), 5.9 Ru–Ge (2.42 Å), 5.9 Ru–Ru (3.00 Å) and 2.9 Ge–Ge (2.57 Å) bonds per nm², for the two new faces together."]}, "run_times": {"this_property": ["The learned potential PET-OMat, first guess at the structure, which DFT may not use (5 atoms): 9 s on 4 vCPUs (AMD EPYC).", "The learned potential PET-OMat, screening and relaxations of candidate slabs, 3 runs (at most 112 atoms): from 34 s (1 face) to 3.0 min (12 faces) on 16 vCPUs, summing to 4.2 min.", "r²SCAN relaxation in a fixed cell, 5 runs (cell with vacuum): from 13 s (15 atoms, 81 k-points, 5 steps) to 2.9 min (30 atoms, 45 k-points, 7 steps) on 16 vCPUs, summing to 4.7 min.", "r²SCAN single point, 4 runs: from 47 s to 86 s (both of those: 5 atoms, 2,366 k-points) on 4 vCPUs (Intel Xeon), summing to 4.2 min.", "r²SCAN single point, 6 runs: from 15 s (10 atoms, 1,326 k-points) to 50 s (40 atoms, 78 k-points, cell with vacuum) on 16 vCPUs (AMD EPYC), summing to 3.1 min.", "Together these used 3.5 vCPU-hours.", "These runs were for 5 cuts of its faces together."]}}